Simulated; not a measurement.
{"formula": "ScPSe3S", "space_group": "P-1", "property": "one free layer's structure and bands, and the energy to peel it off the crystal", "method": {"name": "r²SCAN+rVV10, with HSE06 for the gap that is marked so", "program": "dft", "known_error": "In our tests its exfoliation energies lay within the wide scatter of measurements for three crystals and 35% under the one measurement for a fourth, the gaps of 11 monolayers were on average a fifth narrower than tunnelling spectra give on a substrate (which itself narrows them), and the ionisation energies of three dichalcogenides were within 0.15 eV of the usual values on a substrate, so that with the narrow gaps their affinities came out 0.4 to 0.6 eV too large, while wide-gap BN's ionisation energy was 1.5 eV too small. Those tests were all without HSE06."}, "notes": ["Here k is in the reciprocal vectors of the layer's cell.", "The layer's values leave out spin–orbit coupling.", "The shortest contact between the crystal's layers is Se–Se.", "The layer was relaxed with about 14 Å of vacuum between its images, keeping its symmetry, and wasn't tested for distortions or unstable vibrations. Its cell is converged to about 0.3% by its stress, with any steps made between relaxations in fixed cells.", "The space group and the ground state are the bulk crystal's, as are the sizes of the errors in the later notes, though their warnings about the method hold for the layer too.", "The remaining notes are on the crystal's structure and ground state.", "The gap in r²SCAN+rVV10 is typically 20 to 30% too narrow, by our tests."], "caution": "Some of these results are doubtful; see the notes after them.", "structure": {"free_layer": {"layer_group_in_its_standard_setting": "p-1", "cell": {"a": 6.485, "b": 6.73, "gamma": 101.11}, "columns": ["element", "x", "y", "height_Å"], "atoms": [["Sc", 0.2093, 0.8066, -0.439], ["Sc", 0.7907, 0.1934, 0.439], ["P", 0.6853, 0.7581, -1.329], ["P", 0.3147, 0.2419, 1.329], ["Se", 0.4099, 0.7111, -2.6], ["Se", 0.935, 0.0231, -1.829], ["Se", 0.8775, 0.5208, -1.47], ["Se", 0.1225, 0.4792, 1.47], ["Se", 0.065, 0.9769, 1.829], ["Se", 0.5901, 0.2889, 2.6], ["S", 0.412, 0.2024, -0.595], ["S", 0.588, 0.7976, 0.595]], "relaxed_in": "r²SCAN+rVV10"}, "bulk_crystal": {"cell": {"a": 6.499, "b": 6.728, "c": 6.955, "alpha": 84.63, "beta": 89.45, "gamma": 78.54}, "sites": [["Sc", "2i", 0.2114, 0.1869, 0.0653], ["P", "2i", 0.3133, 0.7764, 0.8094], ["Se", "2i", 0.0642, 0.0531, 0.7401], ["Se", "2i", 0.119, 0.5439, 0.787], ["Se", "2i", 0.4127, 0.2636, 0.374], ["S", "2i", 0.4138, 0.7886, 0.0874]], "relaxed_in": "r²SCAN+rVV10", "starting_structure": "a calculated one from the Open Quantum Materials Database"}}, "values": {"exfoliation_energy_meV_per_Å2": 15.4, "exfoliation_energy_meV_per_atom": 55, "layer_band_gap_eV": 1.64, "layer_gap_is_direct": false, "layer_least_direct_gap_eV": 1.76, "layer_valence_top_at": "k = (0.5, 0)", "layer_conduction_bottom_at": "Γ", "layer_band_gap_hse06_eV": 2.26, "layer_ionisation_energy_eV": 6.28, "layer_electron_affinity_eV": 4.64, "layer_magnetic_order": "none", "layer_thickness_between_outermost_nuclei_Å": 5.2, "layer_strain_when_freed_percent": {"least": -0.4, "greatest": 0.3}, "layer_spacing_in_the_crystal_Å": 6.92, "shortest_contact_between_layers_Å": 3.62}, "ground_state": {"method": "r²SCAN+rVV10", "program": "dft", "energy_above_hull_meV_per_atom": 5, "magnetic_order": "none"}, "notes_on_the_results": {"notes": ["Where the edges lie is less sure than the gap, since other valleys may come close.", "In HSE06, by the DFT code, at the same positions and without spin–orbit coupling, the layer's gap is 2.26 eV, indirect by 0.12 eV. The crystal's gap in HSE06 is 2.00 eV."]}, "run_times": {"this_property": ["r²SCAN+rVV10 single point, 9 runs (12 atoms, 4×4×4 k-mesh): 6 to 12 s each on 16 vCPUs (AMD EPYC), summing to 75 s.", "r²SCAN+rVV10 single point, 2 runs (12 atoms, 16 k-points, cell with vacuum): 19 s each on 4 vCPUs (AMD EPYC).", "r²SCAN+rVV10 relaxation in a fixed cell, 5 runs (12 atoms, 16 k-points, cell with vacuum): from 11 s (6 steps) to 15 s (7 steps) on 16 vCPUs (AMD EPYC), summing to 66 s.", "r²SCAN+rVV10 single point with band energies, 3 runs (12 atoms, 16 k-points, cell with vacuum): from 14 s (bands at 34 k-points) to 22 s (bands at 54 k-points) on 16 vCPUs (AMD EPYC), summing to 52 s.", "HSE06 single point with band energies, 2 runs (12 atoms, bands at 2 k-points): 26 s (12 k-points, cell with vacuum) and 27 s (60 k-points) on 32 vCPUs (AMD EPYC).", "Together these used 82 vCPU-minutes."]}}